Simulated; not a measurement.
{"formula": "Hf6PdBi2", "space_group": "P-62m", "property": "optical response and colour of a metal", "method": {"name": "r²SCAN", "program": "dft", "known_error": "In our tests on 21 metals, its reflectance near 633 nm missed the measured one by 4 percentage points in the median, but by 19 to 28 in copper, TiN and AuAl₂, and in an earlier test by 38 in VN."}, "notes": ["The spectrum is that of independent particles, without local fields or spin–orbit coupling. The free electrons' damping isn't calculated, but taken as 0.1 eV. The transitions between bands are smeared by 0.1 eV, and their lifetimes, which would smooth peaks and dips, are left out.", "A reflectance is a flat surface's at normal incidence, and the colour is that of its mirror reflection in daylight. They and ε are means over polarisations. The film is free-standing and has that mean ε, and the sunlight is AM1.5G. The sphere is far smaller than the wavelength, and a value for a range is a mean over photon energy.", "The lowest plasmon is taken as the first energy at which ε₁ rises through zero with an ε₂ under 2, or under 5 if that zero is sharp. The strongest peak of energy loss can lie far higher. Over 8 eV ε₁ often grazes zero, so the plasmon can be many eV wide, and another zero could have counted. Its energy hasn't been tested against measurement."], "caution": "Some of these results are doubtful; see the notes after them.", "values": {"unscreened_plasma_energy_of_free_electrons_eV": 3.35, "least_unscreened_plasma_energy_over_polarisations_eV": 1.5, "polarisation_of_plasmon_and_onset": "along c", "lowest_plasmon_eV": 17.59, "interband_onset_eV": null, "reflectance_percent": {"450 nm": 48, "550 nm": 51, "633 nm": 55, "650 nm": 57}, "permittivity_at_633_nm": {"ε1": -0.82, "ε2": 21}, "interband_ε2": {"0.5 eV": 27, "0.75 eV": 28, "1 eV": 27, "1.25 eV": 30, "1.5 eV": 32, "2 eV": 20, "3 eV": 14, "5 eV": 11}, "plasmonic_quality_−ε1/ε2_at_633_nm": 0.04, "colour_CIELAB": {"L*": 77, "a*": 1, "b*": 3, "C*": 3}, "sunlight_absorbed_by_an_opaque_piece_percent": 45, "daylight_through_a_10_nm_film_percent": 24, "width_of_hyperbolic_range_eV": 0.0, "absorption_of_a_small_sphere_in_water_um2_per_um3": {"400 to 700 nm": 14, "700 to 1350 nm": 4.1}, "mean_interband_ε2_from_800_to_2500_nm": 29}, "structure": {"cell": {"a": 7.865, "c": 3.681}, "sites": [["Hf", "3f", 0.3965, 0, 0], ["Hf", "3g", 0.7533, 0, 0.5], ["Pd", "1a", 0, 0, 0], ["Bi", "2d", "1/3", "2/3", 0.5]], "relaxed_in": "r²SCAN", "starting_structure": "a calculated one from the Open Quantum Materials Database"}, "ground_state": {"method": "r²SCAN", "program": "dft", "energy_above_hull_meV_per_atom": 0, "magnetic_order": "none"}, "notes_on_the_results": {"notes": ["The free electrons' plasma energy is 3.35 eV (1.5 across c and 5.4 along c). The plasmon is given for light polarised along c, where the crystal conducts best. That polarisation's ε₁ first rises through zero at 1.02 eV, but with an ε₂ of 19 that is too damped to count as a plasmon. The lowest zero that is sharp, or has little loss, is the plasmon at 17.59 eV.", "Up to 8 eV, the mean ε₂ of the transitions between bands has a local peak of 32 at 1.5 eV. For light polarised along c, the ε₂ of the transitions between bands is already over 1 at 0.3 eV, the lowest energy that is looked at, so no onset is given. A clear window, in which it stays under 1 just above the plasmon, is looked for only where the plasmon lies under 5 eV.", "At 633 nm, by axis, ε is 1.3 + 21i across c and −5.0 + 21i along c. Depending on the polarisation, it reflects 53% across c and 59% along c, a contrast of 6 points.", "The absorption of a small sphere of it in water has no strong, clear peak between 0.5 and 5 eV, but rises to 45 μm² per μm³ by 5 eV. The sphere's plasmon needs ε₁ near −3.5 and a small ε₂.", "From 1.71 eV to 3.29 eV, ε₁ is negative for one polarisation and positive for another, and that is the widest of several such stretches. But to count as hyperbolic it has to be larger in size than ε₂ in both, and no such range is 0.05 eV wide. Within that stretch it comes nearest at 3.01 eV, where ε is 3.2 + 16i across c and −2.3 + 11i along c.", "Its free electrons move almost only along one direction. Such a metal often opens a gap by a Peierls distortion, which needs a larger cell or less symmetry than the relaxation allows."]}, "run_times": {"this_property": ["r²SCAN single point with independent-particle optics (9 atoms, 432 k-points, 195 bands, k·p interpolation between the k-points): 2.8 min on 4 vCPUs (AMD EPYC)."]}}